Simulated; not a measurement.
{"formula": "Ru2PtGa4", "space_group": "I4/mmm", "property": "Mössbauer parameters", "of": {"nucleus": "99Ru"}, "method": {"name": "r²SCAN", "program": "dft", "known_error": "In our tests its isomer shifts missed 11 measured ones by 0.06 mm/s on average, of a range of 1.9."}, "notes": ["The parameters are for atoms at rest. Velocities are for the γ ray of 89.4 keV. The coupling is eQVzz, for the excited level's tabulated quadrupole moment Q of +231 mb (Stone, IAEA, INDC(NDS)-0833, 2021).", "The isomer shift is against Ru metal, from the density at the nucleus by a straight line that is fitted to the measured shifts of 11 sites. Four of those are complex ions, which we calculated in salts of our own choice. We haven't compared this nucleus's calculated couplings with measured ones.", "Spin–orbit coupling is left out, which can move the gradients at and beside Pt. In our tests it moved some heavy elements' by next to nothing, and Bi's in Bi₂Se₃ by over half."], "values": {"sites": {"Ru": {"isomer_shift_mm_per_s": -0.62, "quadrupole_coupling_mm_per_s": 0.39, "Vzz_1e21_V_per_m2": 5.08, "asymmetry": 0.31, "Vzz_axis": "at right angles to c"}}}, "structure": {"cell": {"a": 5.939, "c": 6.036}, "sites": [["Ru", "4c", 0, 0.5, 0], ["Pt", "2a", 0, 0, 0], ["Ga", "8f", 0.25, 0.25, 0.25]], "relaxed_in": "r²SCAN", "starting_structure": "a calculated one from the Alexandria database"}, "ground_state": {"method": "r²SCAN", "program": "dft", "energy_above_hull_meV_per_atom": 93, "magnetic_order": "none"}, "notes_on_the_results": {"notes": ["By Löwdin's projections, Ru's d orbitals hold 7.60 electrons, and dxy + dx²−y² − (dxz + dyz)/2 − dz² is +0.15, with z along the axis of Vzz. These counts move charge from anions to cations, so they compare only between sites with like neighbours, and to about 0.03 electron. A positive imbalance makes Vzz more positive, but uneven p orbitals, which aren't counted, often outweigh it."]}, "run_times": {"this_property": ["r²SCAN single point with electric field gradients (7 atoms, 16×16×16 k-mesh): 7 s on 16 vCPUs (AMD EPYC).", "r²SCAN single point with electric field gradients (7 atoms, 12×12×12 k-mesh): 24 s on 4 vCPUs (Intel Xeon).", "r²SCAN single point (7 atoms, 864 k-points): 29 s on 4 vCPUs (Intel Xeon).", "Together these used 5.4 vCPU-minutes."]}}